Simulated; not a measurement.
{"step": "Ti(CH3)Cl3* → Ti(CH2)Cl3* + H*", "covered_by": "CH3*, 12 in the cell, or 8.8 a nm²", "face": "C54-TiSi₂(111)", "about": "Part of a network of reactions for the thermal atomic layer deposition of TiSi2 on itself. The slab was cut from the crystal at rev-vdW-DF2's lattice (a = 4.805, b = 8.267, c = 8.541 Å), and is 6.9 Å thick, with its lowest 42% of atoms held and Si outermost. In rev-vdW-DF2 it had the lowest surface energy of 26 endings of 9 low-index faces that aren't polar, each in its smallest cell, at chemical potentials midway between those of the film's equilibria with its two neighbouring solids. In rev-vdW-DF2's tests of this slab with Cl, CO and an adatom, a finer k-mesh than the energies' moved an energy of adsorption by up to 0.01 eV (1.1%), a wider cell (where the site was the same) by 0.006 eV (0.5%), and more held layers by 0.04 eV (3.5%), where the percentages are of those energies' mean size. The film is taken to be this form of the crystal, though it may grow in another, or be amorphous.", "method": "Plane-wave PAW DFT in our DFT code. rev-vdW-DF2 made the structures and vibrations, from starts that learned potentials proposed, and r²SCAN+rVV10, optB88-vdW and RPBE are single points on those structures. optB88-vdW is close kin to rev-vdW-DF2, so their agreement shows little. RPBE has no dispersion, so it binds large fragments too weakly, to the slab and to each other. A star marks what is adsorbed. Energies are electronic, with no zero-point energy unless they say so. PET-MAD ran with D3 dispersion. The slab is Ti24Si48, with its lowest 30 atoms held, in a cell of 1.36 nm² by 27.5 Å, with a dipole correction. Its k-mesh is 2×2 shifted for structures and 3×3 for energies, which are extrapolated from a Gaussian smearing of 0.2 eV. Each energy had a search for lower electronic states. rev-vdW-DF2's also tested for a magnet, and the other methods have spin only where it found one. In a bond or a structure the slab's atoms are marked (s) and the layer's (l), and z is from the slab's highest atom under the layer alone. Atoms count as bonded within 1.22 times the sum of their covalent radii plus 0.1 Å, and hollows of different stacking aren't told apart. Wavenumbers are with the slab held still, so by the reduced mass the stretch of a bond to one of its atoms is too low, by up to about half where that atom is much the lighter. The layer is held still too, so the stretch of a heavy atom's bond to one of its light atoms can be several times too low. The layer's copies are spectators, and whatever the equation names is added to them. Every structure has that same count, which stay whole on the slab but are arranged anew, and its energy is taken against the layer alone, as its own search arranged it, which needn't be the lowest way. What is added can squeeze the spectators into the rest of a small cell, which can cost more than on a wide face at this coverage. Only a metal atom that is added, bare or in a complex, may bond to spectators, and not if one of its ligands is their like. Any other bond to one counts as another species, and so as another step. Whether such a layer would form, or last at a process's temperature, isn't tested here. Each reactant and product is at its lowest found, in a cell of its own with the whole layer. But Ti(CH3)Cl3* was sought by landing the free molecule, so a lower form may lie behind a barrier. A path may pass through such a form, and the values still count from the given one.", "the_layer_alone_in_rev-vdW-DF2": {"copies_by_their_bonds": {"C to 1 Si": 8, "C to 1 Si and 1 Ti; H to 1 Ti": 4}, "it_rebuilds_the_face": "It moves atoms of the slab by up to about 1.4 Å."}, "search": "The learned potential PET-MAD began 18 scans and 40 guesses with the bonds half made, tried tops in 96 further arrangements of the spectators, and refined the lowest. A further search put DFT's top on the clean face among the spectators. DFT tried only the lowest few paths, and a lower one may exist. Moves between sites, of the spectators too, are taken to be faster than the step.", "known_errors": ["Against 15 barriers of small molecules on Ru, Rh, Ir and NiAl, derived from measurements (three are those of functionals that match molecular beams, one of them RPBE), the mean absolute error was 0.41 eV (46% of the mean size) in rev-vdW-DF2, 0.50 (55%) in r²SCAN+rVV10, 0.35 (39%) in optB88-vdW and 0.16 (18%) in RPBE. On average rev-vdW-DF2 put the 7 from the gas 0.56 eV (77%) too low, the 5 splittings on the surface 0.29 eV (31%) too low and the 3 recombinations 0.28 eV (22%) too high. In rev-vdW-DF2, 29 differences between them of over 0.2 eV (0.87 on average) were 58% off, and 86% had the right sign. So rev-vdW-DF2 missed our pass mark (0.2 eV and 25%, with differences under 50% off and 85% right in sign). RPBE met it. Trends between faces are barely tested. No measured case had a halogen, a precursor or a large ligand, or was on Mo or a silicide.", "In all 26 whole reactions that were checked against tabulated enthalpies (of metal halides, carbonyls and RuO₄), all four methods put the way from the gaseous precursor to the film too far uphill, by a mean 1.6 to 1.9 eV a molecule (47% to 57% of the mean size). Their spread doesn't show this error, and how it's shared among the steps is unknown.", "That check is of clean faces. Among spectators only two values were checked, water's binding among O on Ru and CO's barrier to burning among O on Rh (with 0.44 of a layer, against the measured 0.5), and the mean absolute error was 0.18 eV (20% of the mean size) in rev-vdW-DF2, 0.33 (37%) in r²SCAN+rVV10, 0.18 (21%) in optB88-vdW and 0.27 (30%) in RPBE. These are too few for a pass.", "A lower arrangement may exist. A fragment that is no step's reactant has seldom had such a start.", "Of 161 random states and tops on covered faces, a search twice as long from another seed found one lower by over 0.1 eV for 29 (18%), by 1.12 eV at most, and only a higher one for 25. It found one for 1 of the 2 that had none.", "In 14 random cases with no spin in the narrower cells, VASP's r²SCAN+rVV10 gave the saddles' heights over their two ends within 0.008 eV of this program's on average (1.0% of their mean size), and 0.04 eV at worst."], "outcome": "The top is a saddle that was converged on DFT's forces, with a negative curvature along its mode. DFT relaxations from its two sides gave the structures before and after it. Those could stop at 0.05 eV/Å, so either may be a shelf and no true minimum.", "top_above_the_reactants_eV": {"covered": {"rev-vdW-DF2": 2.14, "r²SCAN+rVV10": 2.06, "optB88-vdW": 2.33, "RPBE": 3.83, "range": "1.77 eV, 68% of their mean size (0.27 eV without RPBE)"}, "clean": {"rev-vdW-DF2": 0.97, "r²SCAN+rVV10": 0.96, "optB88-vdW": 1.08, "RPBE": 1.23}}, "top_above_the_free_molecule_eV": {"covered": {"rev-vdW-DF2": 1.71, "r²SCAN+rVV10": 1.61, "optB88-vdW": 1.75, "RPBE": 3.97, "range": "2.36 eV, 104% of their mean size (0.14 eV without RPBE)", "signs": "agree"}, "clean": {"rev-vdW-DF2": -0.13, "r²SCAN+rVV10": -0.12, "optB88-vdW": -0.06, "RPBE": 1.32}}, "rise_of_the_top_from_the_clean_face_eV": {"rev-vdW-DF2": 1.84, "r²SCAN+rVV10": 1.73, "optB88-vdW": 1.81, "RPBE": 2.65, "range": "0.92 eV, 46% of their mean size (0.11 eV without RPBE)", "signs": "agree"}, "rates": {"about": "By transition-state theory, at kT/h over the highest in free energy of the top and the two sides, with no tunnelling, diffusion or count of equivalent paths. Where two fragments meet, a constant is per site, and is to be multiplied by both coverages. The adsorbate's atoms vibrate harmonically on a rigid slab, with imaginary modes and those under 50 cm⁻¹ raised to that, which understates the entropy of what is loosely bound. They leave out the layer's own vibrations and the entropy of its arrangements. The products apart have no energy here, so no rise to them is counted.", "°C": [200, 300, 400], "forward": {"rev-vdW-DF2_zero_point_change_to_the_top_eV": -0.06, "rev-vdW-DF2_prefactor_over_the_top_at_300_°C_per_s": "6.0e+10", "log10_rate_constant_per_s": {"rev-vdW-DF2": [-11.3, -7.5, -4.8], "r²SCAN+rVV10": [-10.4, -6.8, -4.2], "optB88-vdW": [-13.3, -9.2, -6.2], "RPBE": [-29.3, -22.4, -17.5], "range": [18.9, 15.6, 13.3], "range_without_RPBE": [2.9, 2.4, 2.0]}}, "from_the_gas": {"about": "Of an ideal gas that is trapped at every collision, and then either leaves or takes this step, on 15 sites a nm². It assumes a free way to where the path begins, which may be a ready hole in the layer, so the real chance may be orders of magnitude lower.", "collisions_per_site_and_s_at_10_Pa": [6200.0, 5600.0, 5200.0], "log10_chance_per_collision_if_the_way_in_is_free": {"rev-vdW-DF2": [-23.5, -20.2, -17.9], "r²SCAN+rVV10": [-22.3, -19.3, -17.1], "optB88-vdW": [-23.8, -20.5, -18.2], "RPBE": [-47.5, -40.1, -34.8], "range": [25.2, 20.8, 17.7], "range_without_RPBE": [1.5, 1.2, 1.1]}}}, "in_rev-vdW-DF2": {"apart": {"Ti(CH3)Cl3*": "it lies clear of the slab"}, "along_the_path": {"before": {"eV_against_the_top_on_the_structures_mesh": -0.11, "parting_C2–H3_Å": 1.17, "bonded": "Ti to 1 Si; C to 1 Si and 1 Ti; H to 1 Ti"}, "top": {"eV_against_the_top_on_the_structures_mesh": 0.0, "parting_C2–H3_Å": 1.44, "bonded": "Ti to 1 Si; C to 1 Si and 1 Ti; H to 1 Ti"}, "after": {"eV_against_the_top_on_the_structures_mesh": -0.78, "parting_C2–H3_Å": 2.57, "bonded": "Ti to 1 Si; C to 1 Si and 1 Ti; H to 1 Si and 1 Ti"}}, "at_the_top": {"bonds_to_the_slab_Å": {"Ti1–Si(s)": [2.54], "C2–Si(s)": [1.96], "C2–Ti(s)": [2.32], "H3–Ti(s)": [1.81]}, "own_bonds_Å": {"Ti1–C2": 2.54, "C2–H4": 1.11, "C2–H5": 1.09, "Ti1–Cl6": 2.23, "Ti1–Cl7": 2.26, "Ti1–Cl8": 2.24}, "bader_charge_e": -1.13, "bader_charges_e": {"Ti1": 1.66, "C2": -0.93, "H3": -0.17, "H4": 0.0, "H5": 0.04, "Cl6": -0.57, "Cl7": -0.6, "Cl8": -0.57}, "work_function_eV": {"the_layer_alone": 3.79, "with_it": 4.5}, "wavenumbers_cm-1": "993i 49 52 64 90 102 108 113 142 193 256 356 380 408 417 522 580 722 1018 1130 1333 1653 2821 3096", "to_the_nearest_spectators_Å": ["H5–H(l) 1.89", "H3–H(l) 1.96", "Cl7–H(l) 2.68"], "structure_Å": "Ti1 0.00 0.00 2.14; C2 -1.74 -0.73 0.45; H3 -2.61 -1.79 0.03; H4 -1.47 -1.44 1.26; H5 -2.45 -0.01 0.87; Cl6 1.98 0.86 2.71; Cl7 -1.58 1.37 3.00; Cl8 0.12 -1.93 3.26; Si(s) -0.11 -0.06 -0.39; Ti(s) -2.18 -1.46 -1.70; H(l) -3.11 1.75 0.73; H(l) -4.04 -1.57 1.35; H(l) -1.05 3.36 1.27"}}, "notes": ["Ti(CH3)Cl3* is bound differently on the clean face (Ti to 3 Si and 1 Ti; C to 1 Si; Cl to 1 Si), so the two faces' values are of unlike states.", "In RPBE the reactant lies above the free molecule at this structure, so barriers and rates from that state mean little there."], "doubts": ["Some of these results are doubtful; see the notes after them."], "notes_on_the_results": {"doubts": ["Ti(CH3)Cl3*, with the layer, moves an atom of the slab by about 1.43 Å, so it doesn't simply lie on the face as that was cut.", "In rev-vdW-DF2 1 of 5 starts of Ti(CH3)Cl3* didn't stay as they were. The lowest of those became TiCl3* + CH3*, 0.25 eV above the given state, which may be short-lived.", "On PET-MAD 12 of 112 starts of Ti(CH3)Cl3* broke up, so it may split where it reaches the slab, as most of those starts put it in a ready hole in the layer. Its state is only the lowest that stayed whole.", "In rev-vdW-DF2 1 of 5 starts of Ti(CH3)Cl3* on the clean face didn't stay as they were. The lowest of those became TiCl3* + CH3*, 0.35 eV below the given state, which may be short-lived.", "The top, with the layer, moves an atom of the slab by about 1.79 Å, so it doesn't simply lie on the face as that was cut."]}, "run_times": ["a search for a fragment's layers with the learned potential PET-MAD (168 atoms): 6,295 s on 16 vCPUs (AMD EPYC).", "anneals by molecular dynamics, and relaxations with a learned potential, and not DFT (120 atoms): 109 s on one shared H100.", "relaxations with a learned potential, and not DFT (120 atoms): 1 s on one shared H100.", "rev-vdW-DF2 relaxation of a slab in our DFT code, 5 runs (120 atoms): 94 to 599 s each on 16 vCPUs (AMD EPYC, Intel Xeon).", "rev-vdW-DF2 single point on a slab in our DFT code, with a search for lower electronic states, 4 runs (120 to 128 atoms): 34 to 384 s each on 16 vCPUs (AMD EPYC, Intel Xeon).", "a search for a fragment's poses with the learned potential PET-MAD (80 atoms): 758 s on 16 vCPUs (AMD EPYC).", "a search for a step's saddles with the learned potential PET-MAD, 3 runs (80 to 128 atoms): 1,751 to 2,243 s each on 16 vCPUs (AMD EPYC, Intel Xeon).", "a search for a fragment's poses among spectators with the learned potential PET-MAD (128 atoms): 2,053 s on 16 vCPUs (Intel Xeon).", "rev-vdW-DF2 search for a saddle and its ends in our DFT code, with the learned potential PET-MAD choosing the steps, 2 runs (128 atoms): 253 to 709 s each on 16 vCPUs (AMD EPYC).", "r²SCAN+rVV10 single point on a slab in our DFT code, with a search for lower electronic states, 2 runs (120 to 128 atoms): 161 to 176 s each on 16 vCPUs (AMD EPYC).", "optB88-vdW single point on a slab in our DFT code, with a search for lower electronic states, 2 runs (120 to 128 atoms): 55 to 57 s each on 16 vCPUs (AMD EPYC).", "RPBE single point on a slab in our DFT code, with a search for lower electronic states, 2 runs (120 to 128 atoms): 47 to 152 s each on 16 vCPUs (AMD EPYC, Intel Xeon).", "rev-vdW-DF2 force constants of an adsorbate by finite differences in our DFT code, 2 runs (128 atoms): 319 to 732 s each on 16 vCPUs (AMD EPYC, Intel Xeon)."]}